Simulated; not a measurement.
{"material": "amorphous SiO₂/largely crystalline HfO₂ with an oxide layer of 75% Zr and 25% Ca", "family": "dipole layers between amorphous silica and largely crystalline hafnia", "design": {"dopant": "Zr", "codopant": "Ca", "share": 25}, "added_cations_1e14_per_cm2": {"Ca": 1.81, "Zr": 5.44}, "method": "Learned potentials made this structure. NEP89 quenched the two films, and PET-MAD relaxed them, and then, with every mass set to 25 u, melted the middle of the stack at 5000 K, held it at 3200 K for 4.5 ps, cooled it to 1400 K in 9 ps and then to 100 K, and relaxed it. r²SCAN at 500 eV (PAW, Γ point, dipole correction) then relaxed it for up to 12 steps, towards 0.12 eV/Å. Atoms tagged 0 stayed where the potentials put them, and those tagged 2 moved as one body. The undoped stacks' and crystalline oxides' values were calculated beforehand in the DFT code, with the same PAW files. A threshold shift is the vacuum step of a blank, which is the same stack with a layer of HfO₂, less this stack's.", "check_against_measurements": "This method missed its check: for six elements, differences between mean shifts were 0.32 V off, where 0.25 was allowed and predicting no change gives 0.44. That supports a large change's direction, and not its size. The other quantities are unchecked. No measured shift was compared for Ca. No measured shift was compared for Zr.", "limits": "There is no silicon channel, gate metal or fixed charge, and the layer was put at the interface by hand. The potentials have no explicit long-range electrostatics. PET-MAD's energies favour large dipoles more than r²SCAN's do, so it probably exaggerates differences between layers. The slab's free faces can set its gap. The melt's height is fixed by an assumed volume for each oxide, which the added thickness mostly repeats.", "note": "This is one small glass. Its step scatters from glass to glass by 0.6 to 1.2 V, depending on the layer, so only the mean of many is a prediction. A state's shares are as the DFT code divides it among the atoms, and another division would give other shares.", "zero_of_the_shifts": "The blank only adds HfO₂ to HfO₂, which should shift nothing, yet its vacuum step lies 0.26 ± 0.05 V from that of the stack with no layer, for an unknown cause. So the zero of these shifts is unsure by about that much, and those from the blank were mostly more negative than the measured ones.", "threshold_shift_of_all_cells_V": {"mean": -0.308, "standard_error": 0.065, "cells": 126, "mean_from_the_stack_with_no_layer": -0.053}, "r2SCAN": {"vacuum_step_hafnia_less_silica_eV": -1.721, "slab_gap_eV": 4.063, "highest_filled_state_shares": {"O": 0.96, "Si": 0.0, "Hf": 0.02, "Zr": 0.01, "Ca": 0.0}, "lowest_empty_state_shares": {"O": 0.38, "Si": 0.0, "Hf": 0.47, "Zr": 0.14, "Ca": 0.01}, "threshold_shift_V": -0.203, "largest_force_left_eV_per_angstrom": 0.118, "dopants": {"Ca": {"effective_coordination_number": 4.61, "oxygen_bond_angstrom": 2.399, "share_of_its_oxygens_on_Si": 0.4, "share_of_its_oxygens_on_Hf": 0.7}, "Zr": {"effective_coordination_number": 5.23, "oxygen_bond_angstrom": 2.077, "share_of_its_oxygens_on_Si": 0.43, "share_of_its_oxygens_on_Hf": 0.54}}, "Si_O_Si_bridges": 41, "oxygens_on_one_Si": 14, "O_O_bonds": 0}, "structure_from_the_learned_potentials": {"cell_angstrom": [10.5, 10.5, 29.0], "elements": "O O O O O Si O Si O O O O Si O Si O Si O Si O O O O Si O Si Si Si O Si O O O Si O Si Si O Si Si O O Si O O Si O Si O O O O O O O Si Si O O O O Si O O O O O O Si O O Si O O O O Hf O Hf Hf Hf Hf O O O O O O O Hf O O O O O O Hf O Hf Hf O O O O O O Hf O O O O Hf O Hf O O O Hf O Hf O O O O Hf O O O O O Hf Hf Hf O O Hf Hf O O Hf O Hf Hf Hf O O O O O Zr O Ca O Zr Zr Zr O O O O O Zr O Zr Ca O", "tags": "1110100010101001100111111110100100011111110100100011001110100000010000101121112222212122212111212212111121221121212122222211221222121111121121121111111111111111111111", "positions_angstrom": [[10.436, 4.242, 14.93], [2.855, 10.096, 9.631], [2.705, 7.435, 9.712], [7.817, 4.798, 8.032], [0.616, 3.763, 12.101], [1.522, 1.25, 6.281], [5.402, 3.393, 7.775], [4.64, 0.647, 6.412], [6.778, 0.675, 10.087], [2.52, 8.545, 5.461], [3.737, 4.819, 9.755], [1.077, 5.396, 6.762], [6.032, 10.291, 8.896], [9.558, 6.74, 7.993], [8.636, 4.002, 6.876], [9.269, 1.178, 9.119], [3.066, 6.597, 13.56], [3.071, 0.876, 6.167], [10.462, 2.067, 8.634], [4.482, 7.387, 13.848], [9.591, 9.34, 13.047], [7.559, 6.896, 9.7], [5.61, 0.854, 13.3], [9.862, 4.878, 11.848], [9.008, 9.644, 10.571], [10.066, 10.102, 11.721], [2.516, 10.351, 11.229], [1.106, 8.886, 6.178], [9.384, 5.09, 10.269], [4.436, 5.568, 5.78], [0.708, 10.421, 5.718], [0.677, 2.768, 9.86], [4.964, 9.688, 5.778], [10.241, 6.297, 6.574], [1.336, 2.779, 5.675], [9.01, 3.536, 14.311], [3.585, 6.301, 10.496], [8.708, 4.196, 12.825], [4.954, 1.346, 14.67], [8.222, 0.088, 9.531], [2.926, 6.188, 11.976], [1.88, 7.654, 14.086], [2.011, 4.146, 6.308], [7.51, 9.925, 8.202], [1.316, 8.785, 7.805], [4.153, 4.334, 8.26], [2.235, 1.463, 11.533], [5.995, 3.208, 6.251], [0.04, 7.7, 5.796], [4.352, 5.691, 7.401], [10.207, 6.312, 12.505], [5.69, 0.183, 20.186], [7.597, 3.036, 6.145], [9.241, 5.176, 5.906], [5.612, 8.88, 9.568], [0.828, 2.298, 11.391], [6.336, 7.692, 10.454], [9.753, 3.099, 7.617], [6.607, 8.339, 11.943], [5.626, 4.54, 5.386], [3.855, 8.33, 7.7], [4.02, 8.399, 6.07], [4.667, 7.1, 5.334], [5.421, 1.825, 5.646], [1.115, 1.322, 7.826], [3.653, 9.709, 12.147], [2.792, 3.655, 7.661], [5.012, 0.698, 7.996], [2.661, 8.774, 8.722], [3.067, 4.83, 5.266], [5.146, 6.641, 10.695], [8.626, 5.834, 8.962], [2.428, 0.336, 20.023], [2.55, 3.055, 19.733], [2.269, 2.014, 23.733], [3.842, 6.135, 18.356], [5.619, 6.875, 18.029], [7.102, 0.449, 18.092], [7.519, 8.412, 23.306], [2.267, 5.826, 22.211], [0.518, 8.413, 23.308], [0.519, 3.162, 23.308], [7.519, 6.939, 21.918], [8.099, 5.885, 17.865], [0.518, 9.664, 21.724], [9.08, 3.142, 19.907], [0.519, 1.691, 21.918], [5.77, 7.267, 23.732], [0.519, 4.414, 21.725], [5.833, 9.989, 16.677], [9.266, 9.706, 23.679], [9.651, 2.459, 16.832], [0.516, 1.744, 19.007], [0.272, 4.768, 18.186], [9.267, 2.014, 23.732], [2.164, 3.064, 16.846], [4.019, 8.412, 23.309], [7.517, 1.689, 21.918], [5.956, 3.514, 16.659], [5.768, 5.826, 22.21], [7.298, 3.309, 18.109], [1.99, 8.412, 19.203], [5.891, 5.392, 19.848], [7.919, 4.211, 15.377], [2.268, 7.265, 23.734], [8.982, 6.935, 15.309], [5.767, 0.576, 22.208], [9.268, 7.265, 23.733], [5.673, 8.196, 19.69], [7.225, 8.493, 17.61], [4.016, 4.412, 21.727], [0.658, 6.783, 19.107], [7.518, 9.663, 21.722], [3.97, 9.455, 19.518], [4.016, 9.662, 21.725], [5.765, 5.519, 16.45], [2.266, 9.707, 23.682], [2.268, 0.577, 22.209], [0.519, 6.94, 21.919], [9.268, 0.577, 22.207], [5.768, 2.016, 23.733], [5.768, 4.458, 23.684], [9.568, 10.409, 17.48], [4.553, 8.459, 17.292], [7.518, 3.161, 23.308], [4.018, 1.69, 21.919], [9.484, 5.808, 20.148], [4.018, 6.938, 21.922], [7.516, 4.413, 21.725], [2.265, 4.457, 23.685], [7.843, 4.718, 19.532], [9.268, 5.826, 22.209], [7.246, 9.596, 19.611], [9.091, 0.256, 20.032], [4.543, 3.281, 18.053], [2.711, 1.692, 18.201], [3.904, 4.584, 19.519], [9.268, 4.455, 23.682], [2.029, 5.547, 20.104], [0.575, 10.121, 19.203], [5.769, 9.707, 23.681], [0.59, 3.633, 19.792], [9.552, 5.203, 16.582], [4.018, 3.161, 23.309], [6.45, 8.997, 14.998], [9.088, 1.932, 14.342], [9.822, 8.375, 19.026], [0.257, 6.938, 17.101], [4.21, 10.463, 15.221], [2.168, 3.412, 14.976], [2.83, 5.251, 14.424], [6.629, 6.629, 14.661], [4.206, 2.78, 14.829], [5.348, 9.323, 13.206], [10.359, 7.743, 13.91], [8.752, 1.706, 18.414], [10.156, 1.234, 11.807], [10.482, 9.235, 15.496], [4.239, 0.326, 18.039], [1.081, 9.59, 11.43], [1.61, 0.119, 17.4], [10.324, 0.942, 15.627], [1.392, 1.58, 14.639], [9.253, 8.409, 16.985], [2.543, 9.04, 16.021], [6.096, 1.54, 15.879]]}, "structure_after_r2SCAN": {"cell_angstrom": [10.5, 10.5, 29.0], "elements": "O O O O O Si O Si O O O O Si O Si O Si O Si O O O O Si O Si Si Si O Si O O O Si O Si Si O Si Si O O Si O O Si O Si O O O O O O O Si Si O O O O Si O O O O O O Si O O Si O O O O Hf O Hf Hf Hf Hf O O O O O O O Hf O O O O O O Hf O Hf Hf O O O O O O Hf O O O O Hf O Hf O O O Hf O Hf O O O O Hf O O O O O Hf Hf Hf O O Hf Hf O O Hf O Hf Hf Hf O O O O O Zr O Ca O Zr Zr Zr O O O O O Zr O Zr Ca O", "tags": "1110100010101001100111111110100100011111110100100011001110100000010000101121112222212122212111212212111121221121212122222211221222121111121121121111111111111111111111", "positions_angstrom": [[10.349, 4.205, 14.739], [2.851, 10.11, 9.598], [2.698, 7.437, 9.701], [7.817, 4.798, 8.032], [0.613, 3.672, 12.109], [1.522, 1.25, 6.281], [5.402, 3.393, 7.775], [4.64, 0.647, 6.412], [6.824, 0.608, 10.041], [2.52, 8.545, 5.461], [3.719, 4.8, 9.749], [1.077, 5.396, 6.762], [6.038, 10.264, 8.855], [9.558, 6.74, 7.993], [8.636, 4.002, 6.876], [9.244, 1.18, 9.051], [3.049, 6.622, 13.489], [3.071, 0.876, 6.167], [10.462, 2.067, 8.634], [4.463, 7.406, 13.76], [9.467, 9.238, 12.849], [7.566, 6.874, 9.698], [5.583, 0.872, 13.068], [9.878, 4.804, 11.77], [9.069, 9.542, 10.35], [10.035, 10.01, 11.571], [2.487, 10.298, 11.192], [1.106, 8.886, 6.178], [9.425, 5.056, 10.204], [4.436, 5.568, 5.78], [0.708, 10.421, 5.718], [0.677, 2.748, 9.866], [4.964, 9.688, 5.778], [10.241, 6.297, 6.574], [1.336, 2.779, 5.675], [8.936, 3.466, 14.14], [3.574, 6.289, 10.459], [8.662, 4.126, 12.65], [4.893, 1.382, 14.418], [8.24, 0.04, 9.402], [2.917, 6.159, 11.929], [1.864, 7.686, 13.969], [2.011, 4.146, 6.308], [7.478, 9.909, 8.089], [1.316, 8.785, 7.805], [4.153, 4.334, 8.26], [2.211, 1.394, 11.52], [5.995, 3.208, 6.251], [0.04, 7.7, 5.796], [4.352, 5.691, 7.401], [10.252, 6.221, 12.434], [5.634, 0.204, 19.915], [7.597, 3.036, 6.145], [9.241, 5.176, 5.906], [5.622, 8.86, 9.541], [0.805, 2.214, 11.377], [6.332, 7.662, 10.418], [9.753, 3.099, 7.617], [6.628, 8.253, 11.915], [5.626, 4.54, 5.386], [3.855, 8.33, 7.7], [4.02, 8.399, 6.07], [4.667, 7.1, 5.334], [5.421, 1.825, 5.646], [1.115, 1.322, 7.826], [3.618, 9.63, 12.08], [2.792, 3.655, 7.661], [5.012, 0.698, 7.996], [2.661, 8.774, 8.722], [3.067, 4.83, 5.266], [5.138, 6.617, 10.637], [8.626, 5.834, 8.962], [2.37, 0.356, 19.747], [2.481, 3.09, 19.467], [2.209, 2.031, 23.461], [3.785, 6.15, 18.061], [5.568, 6.894, 17.773], [7.034, 0.478, 17.841], [7.459, 8.429, 23.034], [2.208, 5.842, 21.939], [0.459, 8.43, 23.037], [0.459, 3.178, 23.036], [7.459, 6.956, 21.646], [8.041, 5.893, 17.624], [0.458, 9.68, 21.452], [9.014, 3.165, 19.659], [0.46, 1.707, 21.646], [5.71, 7.284, 23.46], [0.459, 4.43, 21.454], [5.789, 10.043, 16.454], [9.207, 9.723, 23.407], [9.576, 2.478, 16.62], [0.444, 1.753, 18.767], [0.225, 4.778, 17.938], [9.208, 2.031, 23.46], [2.067, 3.062, 16.577], [3.96, 8.428, 23.037], [7.458, 1.706, 21.646], [5.902, 3.557, 16.396], [5.708, 5.842, 21.938], [7.194, 3.324, 17.886], [1.93, 8.451, 18.89], [5.818, 5.416, 19.577], [7.833, 4.166, 15.17], [2.208, 7.282, 23.462], [8.914, 6.933, 15.091], [5.708, 0.593, 21.936], [9.209, 7.282, 23.462], [5.607, 8.211, 19.457], [7.171, 8.512, 17.4], [3.957, 4.428, 21.455], [0.601, 6.797, 18.844], [7.458, 9.679, 21.45], [3.912, 9.472, 19.247], [3.957, 9.678, 21.453], [5.736, 5.56, 16.19], [2.206, 9.724, 23.41], [2.208, 0.593, 21.937], [0.459, 6.956, 21.647], [9.209, 0.594, 21.935], [5.708, 2.033, 23.461], [5.708, 4.474, 23.412], [9.49, 10.412, 17.26], [4.507, 8.508, 17.08], [7.458, 3.178, 23.037], [3.959, 1.706, 21.647], [9.423, 5.828, 19.881], [3.958, 6.955, 21.65], [7.456, 4.429, 21.453], [2.206, 4.473, 23.413], [7.769, 4.726, 19.282], [9.209, 5.843, 21.937], [7.184, 9.606, 19.361], [9.023, 0.269, 19.782], [4.464, 3.314, 17.776], [2.652, 1.727, 17.944], [3.838, 4.613, 19.237], [9.208, 4.472, 23.41], [1.98, 5.588, 19.839], [0.504, 10.148, 18.937], [5.709, 9.724, 23.41], [0.518, 3.639, 19.539], [9.495, 5.195, 16.362], [3.959, 3.178, 23.038], [6.47, 9.03, 14.823], [9.029, 1.867, 14.167], [9.768, 8.382, 18.779], [0.188, 6.939, 16.849], [4.198, 10.468, 14.972], [2.078, 3.419, 14.715], [2.789, 5.291, 14.366], [6.629, 6.638, 14.37], [4.106, 2.787, 14.537], [5.348, 9.347, 13.084], [10.341, 7.727, 13.751], [8.675, 1.729, 18.179], [10.12, 1.136, 11.689], [10.424, 9.238, 15.281], [4.168, 0.361, 17.776], [1.067, 9.503, 11.372], [1.519, 0.191, 17.098], [10.317, 0.929, 15.455], [1.324, 1.575, 14.376], [9.178, 8.412, 16.756], [2.521, 9.054, 15.839], [6.017, 1.59, 15.634]]}, "run_times": ["melt and quench of 2 cells with the learned potential PET-MAD, 64 runs (166 atoms): 1,982 to 6,646 s each on 4 vCPUs (AMD EPYC, Intel Xeon).", "r²SCAN relaxation, 126 runs (166 atoms): 110 to 870 s each on 16 vCPUs (AMD EPYC, Intel Xeon).", "HSE06 single point, 4 runs (166 atoms): 451 to 991 s each on 16 vCPUs (AMD EPYC, Intel Xeon)."]}